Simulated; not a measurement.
{"title": "GeCl₄ leaving (*Si)GeCl₃, with a neighbour's Cl, on Si₀.₅Ge₀.₅(100)-(2×1), with one Cl on each dimer atom (after 2 HCl), at site 2", "sort": "elimination of a saturated product", "process": "chemical etching, by neutral molecules or atoms in a vacuum, with no ions, light or solvent", "equation": "(*Si)GeCl₃ + *Si–Cl → *Si–*Si + GeCl₄(g), where the two that stay were already bonded before the step", "notation": "A star marks an atom that is bound to the rest of the solid, a dot a dangling bond, and (g) one molecule or atom in the gas.", "surface": "Si₀.₅Ge₀.₅(100)-(2×1), with one Cl on each dimer atom. The surface had already been through (*Si)₂(*SiCl)GeCl + HCl(g) → (*Si)₂GeCl₂ + *SiHCl. Then came (*Si)₂GeCl₂ + HCl(g) → (*Si)GeCl₃ + *SiH. Each earlier step gave the lowest such product that a search found, whatever its barrier.", "series": [{"series": "A surface atom takes a neighbour's end group (the atom's end groups: Cl₃; the atom's bonds to the solid: 1; the earlier steps: 2 × HCl; the group that moves: Cl)", "what_changes": "the surface and its site", "here": "Si₀.₅Ge₀.₅(100)-(2×1), with one Cl on each dimer atom; site 2; (*Si)GeCl₃"}], "method": {"slab": "The slab was cut from the bulk crystal, with 7 atomic layers and an H-capped back. The lowest 2 layers and their H are held. For this record DFT relaxed all but the 32 held atoms of the slab's 84 (Ge₂₈Si₂₈H₁₈Cl₁₀), in a periodic cell of 11.07 by 11.07 Å at 90° (1.22 nm²) that is 27.5 Å high. The cell's sides and the held atoms' places were set beforehand, with our DFT code, another plane-wave PAW code.", "dft": "Plane-wave PAW DFT in VASP 6.6.1, with a cutoff of 500 eV, a 2×2 mesh of k-points shifted from Γ by 0.5 and 0.5 of a step, Gaussian smearing of 0.01 eV and a dipole correction. Each gas is one molecule in a box, at the same cutoff. The PAW datasets are VASP's Cl_h, Ge_GW, Ge_d, H_GW and Si, whose projectors are applied in real space on slabs. Of an element's two, the one with the d shell as valence is for its atoms in the bonds that the search named, those that leave, those bound to N, O or F before the step, and a gas's. Structures were converged on r²SCAN+rVV10's own forces, to 0.03 eV/Å unless a doubt says otherwise, by our optimiser, in which a learned potential only chooses the next point. Each energy is then a single point from a fresh start, with its total moment held at a whole number. Where a closed shell on a slab had orbitals that polarise easily, or a narrow gap, a start with opposed moments was tried too, and a triplet if that won, if the gap was narrow or, in r²SCAN+rVV10, if one atom had filled and empty levels close together. A molecule with a small gap was tried at other total moments. Other methods began from r²SCAN+rVV10's moments, and on a slab kept an open shell's total. The lowest state is given, and that search can miss a lower one. The values in HSE06-D3(BJ), rev-vdW-DF2 and RPBE are such single points on r²SCAN+rVV10's structures, and not those methods' own minima or saddles. RPBE has no dispersion term, so can put a state that dispersion binds, as it does a large adsorbed molecule, far too high. Short launches in RPBE start each run, seed its spins, and print the charges of r²SCAN+rVV10's orbitals, which they then hold still. Their energies and forces, of which VASP can warn, aren't used. HSE06's exact exchange is on VASP's coarser grid (PRECFOCK = Fast), which by an estimate puts about 1% of such cases off by 0.02 to 0.05 eV, or over 10% of a small value.", "search": "Paths were searched with the potential PET-MAD (PET-MAD-S 1.6, learned from r²SCAN without spin), with D3(BJ) added. From 1 choice of reacting atoms it relaxed 80 poses with the bonds half made, tried to climb from 3 of them to saddles, and drove the bonds from 26 other starts, and found 0 paths. One of the lowest paths was then tried in DFT. Each saddle has a negative curvature in DFT, and was followed down on both sides. A lower path, or another reaction altogether, may exist. Beside those counts, a second search from 24 new starts, with another learned potential, offered DFT one further path. The path that is given came from it. The lowest product was also sought by a second search, from new starts.", "clusters": "A value “on a cluster” is the slab's in HSE06-D3(BJ), plus the named method's less HSE06-D3(BJ)'s on H12Cl4Ge5Si3, which is cut from each structure around the reacting atoms, with H on its 12 cut bonds. A gas is its own cluster. Those runs are PySCF's, all-electron and scalar-relativistic (X2C), with density fitting and no counterpoise correction. The functionals are in x2c-TZVPPall with added diffuse functions, and the VV10 and rVV10 terms are evaluated on densities that were converged without them. Whatever the cluster leaves out, such as most of a molecule's binding by dispersion, stays the hybrid's. As a test of the cut, the change from r²SCAN+rVV10 to HSE06-D3(BJ) in the barrier differs by 0.06 eV between cluster and slab, or 3% of that value. In six steps of deposition, ωB97M-V's values on a cluster lay a mean 0.07 eV (6%) from its values on the whole slab in our DFT code, mostly binding more, and 0.19 eV (25%) for one adsorption.", "zero_point_terms": "They are harmonic, from the vibrations of 11 atoms at and around the reacting bonds, with all the others held. DFT's are from central differences of 0.03 Å, which soften the turning of an X–H, so that a free H₂'s or HF's reads up to about 200i cm⁻¹. "}, "known_errors": ["Against seven measured activation energies of eliminations from silanes, halodisilanes and germanes in the gas, r²SCAN+rVV10 with zero-point terms was off by 0.18 eV on average (8%), and missed our mark on the changes between like reactions (0.28 eV off, or about 100% of their mean size). On those molecules ωB97M-V (7%) and CCSD(T) (5%) met our marks. Taking SiF₂, SiCl₂, GeCl₂ or GeBr₂ out of a whole dimer on a perfect (100) terrace needed about twice the energy that their measured desorption temperatures imply (2.1 eV or 93% more, for an assumed prefactor of 10¹⁴ per second), which missed our mark, so a real face probably loses them by another route. These checks, and any counts of repeated searches, are from calculations in our DFT code, another code. The quickest 26 of 28 steps that were searched afresh in both codes had the same sort of outcome, though in one a search found only a part of the path. Their r²SCAN+rVV10 barriers and other energies differed by a mean 0.018 eV (under 2%), and by at most 0.05 eV but for two reaction energies (0.13 and 0.28 eV), whose searches probably found different products. The other 2 weren't compared.", "In a random 44 steps with a whole barrier, a harder search from another seed moved that by a mean 0.04 eV (3%), and lowered no highest saddle by over 0.05 eV, but in two it found only a barrier 0.3 or 0.5 eV (5 or 48%) higher. Of eight with a partial or stray path, it lowered one by 1.05 eV (75% of those barriers' mean). Of 11 with no barrier, it gave a saddle in one. ", "Energies are electronic ones, extrapolated to no smearing, with no zero-point, thermal or entropy terms and no spin–orbit coupling. They hold for this slab and coverage, and the slab's size wasn't varied for this case.", "A surface that earlier steps prepared may not be in its lowest form. ", "The earlier steps leave the group in a pit, where its neighbours' new atoms can press on it, and its leaving relieves that strain. "], "doubts": ["The alloy is one random arrangement, with each layer half Ge and every dimer Si–Ge, whereas Ge gathers at a real face.", "Some of these results are doubtful; see the notes after them."], "reacting_bonds": {"mechanism_searched": "The reacting Ge atom takes Cl from a nearby atom, and leaves. The two atoms that lose a bond are free to join.", "site_and_mechanism": "from a nearby atom", "bonds_to_form": ["Ge50–Cl79"], "bonds_to_break": ["Si55–Cl79", "Ge50–Si47"], "pairs_that_the_search_drew_together": ["Si55–Si47"]}, "outcome": "One saddle was found on the path. After that the new bonds are made, but what leaves had to be dragged off, and fell back when it was let go, so the path's end is no minimum. The step's largest rise is from the surface before the step to the products apart.", "values": [{"quantity": "barrier", "definition": "The energy of the saddle less that of the surface before the step.", "eV": {"r²SCAN+rVV10": 1.87, "HSE06-D3(BJ)": 1.92, "rev-vdW-DF2": 1.58, "RPBE": 0.77, "ωB97M-V on a cluster": 2.16}, "agreement": "The slab's 3 methods with dispersion span 0.34 eV, or 18% of r²SCAN+rVV10's value.", "zero_point_term_to_add_eV": {"r²SCAN+rVV10": -0.05}}, {"quantity": "largest rise", "definition": "Each method's own largest rise from one state to a later one, between the reactants and the products, among the states that it calculated. In r²SCAN+rVV10 it's from the surface before the step to the products apart.", "eV": {"r²SCAN+rVV10": 1.95, "HSE06-D3(BJ)": 2.14, "rev-vdW-DF2": 1.77, "RPBE": 0.77, "ωB97M-V on a cluster": 2.16}, "agreement": "The slab's 3 methods with dispersion span 0.37 eV, or 19% of r²SCAN+rVV10's value.", "zero_point_term_to_add_eV": {"r²SCAN+rVV10": -0.05}}, {"quantity": "reaction energy", "definition": "The energy of the products apart less that of the surface before the step. It's negative where the step releases energy. The surface after is the lowest of 3 relaxed forms.", "eV": {"r²SCAN+rVV10": 1.95, "HSE06-D3(BJ)": 2.14, "rev-vdW-DF2": 1.77, "RPBE": -0.16, "ωB97M-V on a cluster": 2.08}, "agreement": "The slab's 3 methods with dispersion agree on the sign, and span 0.37 eV, or 19% of r²SCAN+rVV10's value. RPBE, without dispersion, has the opposite sign to r²SCAN+rVV10.", "zero_point_term_to_add_eV": {"r²SCAN+rVV10": -0.05}}], "rate_constants": {"about": "log₁₀ of rates in s⁻¹ over one saddle at one site, by harmonic transition-state theory. Each takes its method's energies, and r²SCAN+rVV10's quantum vibrations of the atoms that the zero-point terms cover, with those under 50 cm⁻¹ raised to that. The spread is that of the methods with dispersion. It isn't the whole error, since tunnelling, other paths, anharmonic motion and the other atoms' entropy are left out. None is given where a barrier is too low for the theory, or from a molecule that the method binds by under 3kT. They haven't been checked against measurements, and aren't rates of growth or etching.", "tables": [{"of": "From the surface before the step over the saddle.", "rates": [{"celsius": 25, "log10_per_second": {"r²SCAN+rVV10": -17.3, "HSE06-D3(BJ)": -18.2, "rev-vdW-DF2": -12.5, "RPBE": 1.2, "ωB97M-V on a cluster": -22.3}, "spread_in_decades": 9.8}, {"celsius": 250, "log10_per_second": {"r²SCAN+rVV10": -3.9, "HSE06-D3(BJ)": -4.3, "rev-vdW-DF2": -1.1, "RPBE": 6.7, "ωB97M-V on a cluster": -6.7}, "spread_in_decades": 5.6}, {"celsius": 600, "log10_per_second": {"r²SCAN+rVV10": 3.3, "HSE06-D3(BJ)": 3.0, "rev-vdW-DF2": 5.0, "RPBE": 9.7, "ωB97M-V on a cluster": 1.7}, "spread_in_decades": 3.3}]}]}, "notes": ["Where two minima follow each other on the path, the saddle between them wasn't located. They can differ in conformation or in bonding.", "A separate search over sites and conformers found no product of this equation alone that lies more than 0.05 eV below this path's."], "states": {"about": "All of these are r²SCAN+rVV10's, unless a key names another method. An atom's number is its place in the cell, and a bonded neighbour is any atom within about 1.3 times the sum of the covalent radii, which at a saddle can be a mere contact. Energies count from the surface before the step, with any arriving gas far away. An imaginary wavenumber is from DFT's curvature along a direction that the optimiser's model gave, so its size is roughly a lower limit. A slab's gap and edges are those of the whole thin slab at its k-points, surface states and underside included, so they aren't the material's own. Those points omit Γ, so they can overstate even the slab's gap, and serve only to compare states. Where a molecule has no bound empty level, its LUMO is a state of its box. The dipole is the whole cell's, and is positive where its positive end is on top. Bader's charges are left out where their basins were doubtful, and on a slab with covalent bonds between like atoms, where their signs can mislead. Hirshfeld's are on another scale, and are usually several times smaller. ", "in_order": [{"state": "the surface before the step", "is": "a minimum", "energy_eV": 0.0, "lengths_Å": {"Ge50–Cl79": 3.68, "Si55–Cl79": 2.04, "Ge50–Si47": 2.43, "Si55–Si47": 2.38}, "bonded_neighbours_Å": {"Si47": "Si55 2.38, Ge39 2.42, Ge38 2.43, Ge50 2.43", "Ge50": "Cl81 2.15, Cl83 2.15, Cl74 2.15, Si47 2.43", "Si55": "Cl79 2.04, Si48 2.33, Si47 2.38, Ge54 2.47", "Cl79": "Si55 2.04"}, "hirshfeld_charges_e": {"Si47": 0.03, "Ge50": 0.29, "Si55": 0.09, "Cl79": -0.06}, "gap_eV": {"r²SCAN+rVV10": 1.59, "HSE06-D3(BJ)": 2.0}, "band_edges_from_the_vacuum_eV": {"r²SCAN+rVV10": {"highest_filled": -6.34, "lowest_empty": -4.75}, "HSE06-D3(BJ)": {"highest_filled": -6.61, "lowest_empty": -4.61}}, "dipole_e_Å": -0.91}, {"state": "the path's start", "is": "a minimum", "energy_eV": 0.0, "lengths_Å": {"Ge50–Cl79": 3.67, "Si55–Cl79": 2.05, "Ge50–Si47": 2.44, "Si55–Si47": 2.38}}, {"state": "the saddle", "is": "a saddle", "energy_eV": 1.87, "lengths_Å": {"Ge50–Cl79": 2.41, "Si55–Cl79": 2.24, "Ge50–Si47": 4.09, "Si55–Si47": 2.31}, "angles_deg": {"Si55–Cl79–Ge50": 113, "Si47–Ge50–Cl79": 62}, "bonded_neighbours_Å": {"Si47": "Si55 2.31, Ge38 2.40, Ge39 2.42", "Ge50": "Cl81 2.11, Cl74 2.12, Cl83 2.12, Cl79 2.41", "Si55": "Cl79 2.24, Si47 2.31, Si48 2.34, Ge54 2.47", "Cl79": "Si55 2.24, Ge50 2.41"}, "hirshfeld_charges_e": {"Si47": -0.06, "Ge50": 0.4, "Si55": 0.06, "Cl79": 0.03}, "gap_eV": {"r²SCAN+rVV10": 0.33, "HSE06-D3(BJ)": 0.68}, "dipole_e_Å": -0.48}, {"state": "intermediate 1", "is": "a minimum", "energy_eV": 1.63, "lengths_Å": {"Ge50–Cl79": 2.19, "Si55–Cl79": 2.58, "Ge50–Si47": 4.75, "Si55–Si47": 2.28}}, {"state": "the path's end", "is": "no minimum, but the point to which the atoms were dragged", "energy_eV": 1.83, "lengths_Å": {"Ge50–Cl79": 2.12, "Si55–Cl79": 4.02, "Ge50–Si47": 5.88, "Si55–Si47": 2.25}}, {"state": "the surface after the step", "is": "a minimum", "lengths_Å": {"Si55–Si47": 2.28}, "bonded_neighbours_Å": {"Si47": "Si55 2.28, Ge38 2.35, Ge39 2.39", "Si55": "Si47 2.28, Si48 2.40, Ge54 2.50"}, "hirshfeld_charges_e": {"Si47": 0.08, "Si55": -0.02}, "gap_eV": {"r²SCAN+rVV10": 1.13, "HSE06-D3(BJ)": 1.51}, "band_edges_from_the_vacuum_eV": {"r²SCAN+rVV10": {"highest_filled": -6.25, "lowest_empty": -5.12}, "HSE06-D3(BJ)": {"highest_filled": -6.53, "lowest_empty": -5.02}}, "dipole_e_Å": -0.87}, {"state": "the leaving gas", "is": "a molecule of GeCl₄", "lengths_Å": {"Ge50–Cl79": 2.11}, "bonded_neighbours_Å": {"Ge50": "Cl83 2.11, Cl81 2.11, Cl74 2.11, Cl79 2.11", "Cl79": "Ge50 2.11"}, "hirshfeld_charges_e": {"Ge50": 0.41, "Cl79": -0.1}, "homo_lumo_gap_eV": {"r²SCAN+rVV10": 5.28, "HSE06-D3(BJ)": 6.34}}]}, "structures": {"about": "Positions in Å of the reacting groups and the atoms that hold them, with the vacuum along +z. The minima and saddles are r²SCAN+rVV10's. The slab is periodic in its plane, so two bonded atoms may be printed a cell apart.", "the path's start": "Ge38 10.98 8.30 12.52; Ge39 8.36 11.09 12.70; Si47 9.84 9.77 14.09; Si48 12.58 12.44 13.78; Ge50 8.85 9.28 16.27; Ge54 13.39 8.85 15.08; Si55 11.77 10.71 15.11; Cl74 8.47 11.30 16.92; Cl79 11.75 11.40 17.04; Cl81 10.26 8.43 17.65; Cl83 7.01 8.29 16.75", "the saddle": "Ge38 10.98 8.35 12.46; Ge39 8.42 11.02 12.64; Si47 9.64 9.51 14.08; Si48 12.52 12.39 13.84; Ge50 9.74 9.58 18.17; Ge54 13.36 8.83 15.04; Si55 11.56 10.52 14.87; Cl74 9.36 10.87 19.80; Cl79 11.12 11.14 16.97; Cl81 11.04 7.99 18.70; Cl83 7.91 8.74 17.50", "the surface after the step": "Ge38 11.02 8.25 12.40; Ge39 8.36 11.09 12.59; Si47 10.18 10.02 13.70; Si48 12.45 12.30 13.88; Ge54 13.26 8.94 15.11; Si55 11.52 10.70 15.41"}, "notes_on_the_results": {"doubts": ["The layer is crowded, with a Cl of the reacting atom 3.15 Å from another atom's, and the energies include that strain or its relief."]}, "run_times": ["search for the lowest product with the learned potential PET-MAD and D3(BJ), 3 runs (82 to 84 atoms): 134 to 208 s each on 16 vCPUs (AMD EPYC).", "relaxations with the learned potential PET-MAD and D3(BJ) (84 atoms): 190 s on 8 vCPUs (AMD EPYC).", "search for the step's paths with the learned potential PET-MAD and D3(BJ) (84 atoms): 3,219 s on 16 vCPUs (AMD EPYC).", "starts for a second search with the learned potential PET-MAD and D3(BJ) (84 atoms): 247 s on 8 vCPUs (AMD EPYC).", "searches for saddles and their ends with a learned potential, and not DFT (84 atoms): 47 s on one shared H100.", "single points on a second search's paths with the learned potential PET-MAD and D3(BJ) (84 atoms): 32 s on 4 vCPUs (AMD EPYC).", "first guesses at the step's saddles with the learned potential PET-MAD and D3(BJ) (84 atoms): 233 s on 16 vCPUs (AMD EPYC).", "relaxations with a learned potential, and not DFT (79 atoms): 2 s on one shared H100.", "checks of the proposed structures with the learned potential PET-MAD and D3(BJ) (84 atoms): 32 s on 8 vCPUs (AMD EPYC).", "single points of a molecule or a capped cluster in HSE06-D3(BJ), ωB97M-V, r²SCAN+rVV10, in a triple-zeta basis, in PySCF, 3 runs (19 to 24 atoms): 165 to 459 s each on 16 vCPUs (AMD EPYC).", "single points of a molecule or a capped cluster in HSE06-D3(BJ), ωB97M-V, r²SCAN+rVV10, in a triple-zeta basis, in PySCF (5 atoms): 44 s on 8 vCPUs (Intel Xeon)."]}